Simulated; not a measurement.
{"formula": "InSe", "space_group": "P-6m2", "property": "core-level binding energy in X-ray photoemission", "of": {"line": "Se 3d5/2"}, "method": {"name": "HSE06 without the valence electrons' spin–orbit coupling, with a core electron taken out of one atom in a supercell of 72 atoms, and the valence electrons relaxed (ΔSCF)", "program": "dft", "known_error": "In our tests without moments, this calculation in HSE06 put 15 measured lines of elements past Ti too low by 0.4 to 2.8 eV, so only differences between one element's crystals should be set against measurements."}, "notes": ["The hole leaves the supercell charged. The DFT code adds 0.21 eV for its periodic images, with the electrons' permittivity of 7.0 to 7.3 that it gives in r²SCAN.", "Counted from the valence band's top, an energy tells as much of that top as of the atom's charge, and a spectrum that is counted from the Fermi level would lie higher.", "The sites of Se are numbered as the structure lists them, and a value without a site is the mean over its atoms.", "The energies are the calculation's own, with no measured line to set their scale. In the supercell, the DFT code's search for a lower state of the electrons was off. Satellites, vibrations and surfaces are left out."], "caution": "The crystal's structure or ground state is in some doubt; see the notes after the results.", "values": {"binding_energy_from_the_valence_band_top_eV": 53.1, "binding_energy_from_the_valence_band_top_by_site_eV": {"Se1": 53.1, "Se2": 53.09}, "counted_from": "the valence band's top"}, "structure": {"cell": {"a": 4.019, "c": 16.836}, "sites": [["In", "2g", 0, 0, 0.0827], ["In", "2h", "1/3", "2/3", 0.4173], ["Se", "2g", 0, 0, 0.342], ["Se", "2i", "2/3", "1/3", 0.158]], "relaxed_in": "r²SCAN+rVV10", "starting_structure": "a calculated one from the Materials Project"}, "ground_state": {"method": "r²SCAN+rVV10", "program": "dft", "energy_above_hull_meV_per_atom": 0, "magnetic_order": "none"}, "notes_on_the_results": {"notes": ["The same calculation in plain r²SCAN gives a mean of 54.28 eV. Part of that difference is the core's own, and alike in all of the element's crystals.", "The remaining notes are on the crystal's structure and ground state.", "At its size, the gap in r²SCAN+rVV10 is typically 20 to 40% too narrow, by our tests, and can be under half the real one."]}, "run_times": {"this_property": ["HSE06 single point (8 atoms, 72 k-points): 26 s on 16 vCPUs (AMD EPYC).", "r²SCAN DFPT permittivity and Born charges with their ground state (8 atoms, 243 k-points, further k-points of its own for the field's response): 28 s on 16 vCPUs (AMD EPYC).", "pydefect, image-charge correction: 1 s on 4 vCPUs (Intel Xeon).", "HSE06 ΔSCF core-level binding energy from a ground state and a spin-polarised core-hole run, 2 runs (72 atoms, 2×2×2 k-mesh): 1.9 h each on 32 vCPUs (Intel Xeon).", "r²SCAN+rVV10 single point (8 atoms, 72 k-points): 6 s on 4 vCPUs (AMD EPYC).", "r²SCAN single point (8 atoms, 72 k-points): 7 s on 4 vCPUs (AMD EPYC).", "r²SCAN ΔSCF core-level binding energy from a ground state and a spin-polarised core-hole run, 2 runs (72 atoms, 2×2×2 k-mesh): 3.8 to 4.1 min each on 16 vCPUs (AMD EPYC).", "Together these used 123 vCPU-hours."]}}